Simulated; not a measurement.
{"formula": "TaMo5", "space_group": "P4/mmm", "property": "relaxed structure and formation energy", "method": {"name": "r²SCAN", "program": "dft", "known_error": "On alloys and other crystals with few anions or none in our tests, it missed measured formation enthalpies by 0.05 eV per atom and volumes by 1.5% on average. Its competing phases and elements may have used any of our builds. Put on one zero, their energies agreed within 0.13 meV per atom in nine of ten, but about one magnetic run in fifty ended in another state."}, "notes": ["A learned potential took the relaxation's first steps, and DFT finished it. No distortion of lower symmetry was looked for, except any that an order of spins or orbitals brings, so the crystal may be unstable against one.", "The values with spin–orbit coupling rest on a further run, with no atom moved. All the others leave it out.", "The hull is built from a list of measured and predicted phases of these elements, in the same method. Most of those were relaxed by a learned potential and then loosely by DFT, which in a few left the potential's cell as it was.", "In our tests the cohesive energies of 22 transition metals missed by 0.4 eV per atom on average, and a compound carries its elements' errors in proportion.", "The states at the Fermi level are averaged over about 0.1 eV.", "A label such as Mo1 counts that element's sites, in the structure's order.", "The formation energy is relative to bcc Ta and bcc Mo."], "values": {"formation_energy_eV_per_atom": -0.091, "energy_above_hull_meV_per_atom": 4, "cohesive_energy_eV_per_atom": 6.11, "band_gap_eV": 0.0, "states_at_fermi_level_per_eV_per_atom": 0.5, "unenhanced_sommerfeld_coefficient_mJ_per_K2_per_mol_of_atoms": 1.19, "density_g_per_cm3": 11.44, "volume_Å3_per_atom": 15.98, "magnetic_order": "none", "formation_energy_with_spin_orbit_eV_per_atom": -0.093, "band_gap_with_spin_orbit_eV": 0.0, "states_at_fermi_level_with_spin_orbit_per_eV_per_atom": 0.5, "dimensions_of_bonding": 3, "is_polar": false, "nearest_neighbours_Å": {"Mo–Mo": 2.73, "Ta–Mo": 2.78}, "neighbours": {"Ta": "10 Mo (8 at 2.78 and 2 at 3.19 Å) and 4 Ta at 3.17 Å", "Mo1": "14 Mo (8 at 2.74, 2 at 3.13 and 4 at 3.17 Å)", "Mo2": "13 Mo (8 at 2.73 to 2.74 and 5 at 3.15 to 3.17 Å) and 1 Ta at 3.19 Å", "Mo3": "10 Mo (4 at 2.73 and 6 at 3.13 to 3.28 Å) and 4 Ta at 2.78 Å"}, "lowest_mixture_of_other_formulas": [{"formula": "Ta3Mo17", "space_group": "C2/m", "share_of_atoms": 0.667, "formation_energy_eV_per_atom": -0.086, "structure_is_from": "our own calculations"}, {"formula": "TaMo4", "space_group": "I4/mmm", "share_of_atoms": 0.333, "formation_energy_eV_per_atom": -0.115, "structure_is_from": "Alexandria"}], "energy_above_that_mixture_meV_per_atom": 4}, "structure": {"cell": {"a": 3.171, "c": 9.537}, "sites": [["Ta", "1a", 0, 0, 0], ["Mo", "1d", 0.5, 0.5, 0.5], ["Mo", "2g", 0, 0, 0.3348], ["Mo", "2h", 0.5, 0.5, 0.1722]], "relaxed_in": "r²SCAN", "before_relaxation": {"source": "a calculated one from the Alexandria database", "space_group": "P4/mmm", "cell": {"a": 3.18, "c": 9.616}, "sites": [["Ta", "1a", 0, 0, 0], ["Mo", "1d", 0.5, 0.5, 0.5], ["Mo", "2g", 0, 0, 0.3349], ["Mo", "2h", 0.5, 0.5, 0.172]]}}, "notes_on_the_results": {"notes": ["Another structure of this formula, one from Alexandria in space group C2/m, lies 3 meV per atom below the crystal, which counts as a tie, and has nearly the same volume.", "No lower state came from starting with parallel spins."]}, "run_times": {"relaxation_and_ground_state": ["The learned potential PET-MAD, first guess at the structure, which DFT may not use (6 atoms): 13 s on 4 vCPUs (AMD EPYC).", "r²SCAN single point, 5 runs (6 atoms): from 4 s (324 k-points, light settings) to 9 s (968 k-points) on 4 vCPUs (Intel Xeon), summing to 34 s.", "r²SCAN relaxation (6 atoms, 392 k-points, 6 steps): 9 s on 4 vCPUs (Intel Xeon).", "r²SCAN relaxation (6 atoms, 968 k-points, 4 steps): 9 s on 16 vCPUs (Intel Xeon).", "r²SCAN single point with band energies (6 atoms, 432 k-points, bands at 234 k-points): 11 s on 4 vCPUs (Intel Xeon).", "r²SCAN single point with density of states (6 atoms, 243 k-points, 1,944-point k-mesh for the density of states): 7 s on 4 vCPUs (Intel Xeon).", "r²SCAN+SOC single point with density of states (6 atoms, 243 k-points, 1,944-point k-mesh for the density of states): 16 s on 16 vCPUs (Intel Xeon).", "Together these used 12 vCPU-minutes."]}}